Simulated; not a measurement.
{"formula": "Rb3Ac(AsO4)2", "space_group": "P-3m1", "property": "electric field gradients and quadrupole couplings", "method": {"name": "r²SCAN", "program": "dft", "known_error": "In our tests on 74 crystals, 83 quadrupole couplings of various elements lay typically 10% from the measured ones, and within 25% four times in five, though small ones can be far off."}, "notes": ["The gradients are for atoms at rest. Vzz is the tensor's principal value of largest size. A coupling is the size of eQVzz/h, for the isotope's tabulated quadrupole moment Q (Stone, IAEA, INDC(NDS)-0833, 2021). A site's number counts its element's sites in the structure's order.", "We haven't compared a gradient at Ac with measurement, so the known error doesn't cover it.", "The values leave out spin–orbit coupling.", "The remaining notes are on the crystal's structure and ground state.", "The gap in r²SCAN is typically 20 to 30% too narrow, by our tests."], "structure": {"cell": {"a": 6.164, "c": 8.087}, "sites": [["Rb", "1a", 0, 0, 0], ["Rb", "2d", "1/3", "2/3", 0.292], ["Ac", "1b", 0, 0, 0.5], ["As", "2d", "1/3", "2/3", 0.7614], ["O", "2d", "1/3", "2/3", 0.9654], ["O", "6i", 0.1851, 0.8149, 0.6816]], "relaxed_in": "r²SCAN", "starting_structure": "a calculated one from the Alexandria database"}, "values": {"sites": {"Rb1": {"Vzz_1e21_V_per_m2": 0.34, "asymmetry": 0.0, "isotope": "87Rb", "quadrupole_coupling_size_MHz": 1.09, "highest_NQR_line_MHz": 0.545}, "Rb2": {"Vzz_1e21_V_per_m2": -1.03, "asymmetry": 0.0, "isotope": "87Rb", "quadrupole_coupling_size_MHz": 3.33, "highest_NQR_line_MHz": 1.66}, "Ac": {"Vzz_1e21_V_per_m2": -1.09, "asymmetry": 0.0}, "As": {"Vzz_1e21_V_per_m2": -7.82, "asymmetry": 0.0, "Vzz_axis": "along c (towards a neighbouring O)", "isotope": "75As", "quadrupole_coupling_size_MHz": 58.8, "highest_NQR_line_MHz": 29.4}, "O1": {"Vzz_1e21_V_per_m2": 13.3, "asymmetry": 0.0, "isotope": "17O", "quadrupole_coupling_size_MHz": 8.25, "highest_NQR_line_MHz": 2.47}, "O2": {"Vzz_1e21_V_per_m2": 11.4, "asymmetry": 0.02, "isotope": "17O", "quadrupole_coupling_size_MHz": 7.08, "highest_NQR_line_MHz": 2.13}}}, "ground_state": {"method": "r²SCAN", "program": "dft", "energy_above_hull_meV_per_atom": 16, "magnetic_order": "none"}, "notes_on_the_results": {"notes": ["By Löwdin's projections, As's p orbital along the axis of Vzz holds 0.67 electrons, and the two across it 0.69 each on average. These counts move charge from anions to cations, so they compare only between sites with like neighbours, and to about 0.03 electron. In our tests an imbalance of under 0.2 electron followed the gradient poorly."]}, "run_times": {"this_property": ["r²SCAN single point with electric field gradients (14 atoms, 144 k-points): 18 s on 4 vCPUs (Intel Xeon).", "r²SCAN single point (14 atoms, 144 k-points): 28 s on 4 vCPUs (Intel Xeon).", "Together these used 3.1 vCPU-minutes."]}}